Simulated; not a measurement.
{"formula": "C18H14ClNO2", "space_group": "P2_1", "property": "band gap", "method": {"name": "HSE06, without phonons or spin–orbit coupling, but for the values that name the coupling", "program": "dft", "known_error": ""}, "notes": ["HSE06's band edges were sought on its k-mesh, at points where the ground state's bands lie at or near their edges, and where its own levels pointed to a narrower gap. So a place that symmetry doesn't fix is usually taken from those bands, and is only rough.", "Coordinates of k are in the reciprocal axes of the conventional cell."], "structure": {"cell": {"a": 11.795, "b": 5.063, "c": 12.126, "beta": 94.8}, "sites": [["C", "2a", 0.0533, 0, 0.2877], ["C", "2a", 0.0595, 0.8133, 0.3703], ["C", "2a", 0.1245, 0.2304, 0.1285], ["C", "2a", 0.1395, 0.0249, 0.2147], ["C", "2a", 0.1533, 0.6425, 0.3827], ["C", "2a", 0.1779, 0.3034, 0.9282], ["C", "2a", 0.1987, 0.5546, 0.9876], ["C", "2a", 0.2112, 0.9729, 0.7858], ["C", "2a", 0.2178, 0.3046, 0.0568], ["C", "2a", 0.2316, 0.8501, 0.2278], ["C", "2a", 0.2395, 0.6606, 0.3107], ["C", "2a", 0.2473, 0.292, 0.4839], ["C", "2a", 0.2518, 0.1911, 0.8478], ["C", "2a", 0.2767, 0.8529, 0.7103], ["C", "2a", 0.3343, 0.246, 0.0867], ["C", "2a", 0.3595, 0.2909, 0.8314], ["C", "2a", 0.3836, 0.9558, 0.6962], ["C", "2a", 0.4254, 0.1745, 0.7553], ["H", "2a", -0.0058, 0.7985, 0.4277], ["H", "2a", 0.0183, 0.6341, 0.721], ["H", "2a", 0.0896, 0.2412, 0.9171], ["H", "2a", 0.1249, 0.6684, 0.0059], ["H", "2a", 0.1275, 0.897, 0.7991], ["H", "2a", 0.2259, 0.1621, 0.5504], ["H", "2a", 0.2587, 0.1765, 0.4097], ["H", "2a", 0.2451, 0.6834, 0.6626], ["H", "2a", 0.2751, 0.664, 0.9737], ["H", "2a", 0.2989, 0.8573, 0.1726], ["H", "2a", 0.3122, 0.5295, 0.3188], ["H", "2a", 0.3249, 0.4014, 0.5091], ["H", "2a", 0.3944, 0.4607, 0.8767], ["H", "2a", 0.5082, 0.2551, 0.7421], ["O", "2a", 0.0332, 0.3447, 0.1104], ["O", "2a", 0.1529, 0.4687, 0.4664], ["N", "2a", 0.4302, 0.2074, 0.1086], ["Cl", "2a", 0.4652, 0.8102, 0.5997]], "relaxed_in": "r²SCAN+rVV10", "starting_structure": "a measured one from the Crystallography Open Database"}, "values": {"band_gap_eV": 3.86, "gap_type": "indirect", "valence_top_at": "zone-boundary point k = (0.5, 0.5, 0)", "conduction_bottom_at": "zone-boundary point k = (0.5, 0, −0.5)", "least_direct_gap_eV": 3.92, "least_direct_gap_at": "near k = (0.5, 0.44, 0)", "band_gap_with_spin_orbit_eV": 3.86}, "ground_state": {"method": "r²SCAN+rVV10", "program": "dft", "energy_above_hull_meV_per_atom": 287, "band_gap_eV": 3.1, "magnetic_order": "none"}, "notes_on_the_results": {"notes": ["Spin–orbit coupling doesn't change the gap in r²SCAN on this structure, and so is taken not to change HSE06's.", "The remaining notes are on the crystal's structure and ground state.", "Its volume ends 7% smaller than in the measured structure from which it began. The calculation leaves out thermal and zero-point expansion."]}, "run_times": {"this_property": ["HSE06 single point with band energies (72 atoms, 8 k-points, bands at 6 k-points): 72 s on 32 vCPUs (Intel Xeon).", "r²SCAN single point, 2 runs (72 atoms): 16 s (12 k-points) and 44 s (60 k-points) on 16 vCPUs (Intel Xeon).", "r²SCAN single point with band energies, 3 runs (72 atoms, 12 k-points): from 36 s (bands at 23 k-points) to 77 s (bands at 63 k-points) on 16 vCPUs (Intel Xeon), summing to 2.9 min.", "r²SCAN+SOC single point with band energies (72 atoms, 12 k-points, with a search for the band edges over many further k-points): 6.4 min on 16 vCPUs (Intel Xeon).", "Together these used 3.4 vCPU-hours.", "Of these, the runs added for a study of the band edges with spin–orbit coupling (methods run: r²SCAN, r²SCAN+SOC) used 2.7 vCPU-hours.", "A calculation may also rest on runs that weren't added for it."]}}